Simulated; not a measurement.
{"formula": "MnFeSi2O6", "space_group": "C2/c", "property": "surface energy and band edges", "of": {"face": "(1 1 0)", "termination": "O, with Mn at 0.41 Å beneath it as cut"}, "method": {"name": "r²SCAN+U (U = 1.7 eV on Mn and 2.5 eV on Fe) on a slab, with HSE06 for the band edges that are marked so", "program": "dft", "known_error": "Magnets with a gap are untested, and on ten faces of other crystals ionisation energies were on average 0.8 eV too low in r²SCAN and 0.4 eV off in HSE06, and up to 1.7 and 1.1 too low. No slab in those tests had a U."}, "notes": ["The slab was started in the crystal's magnetic order, and no other was tried at the face.", "The moments are sizes, for each element's outermost atoms, however deep those lie. Each is within a sphere whose radius is about 0.4 of its atom's shortest bond, so a change in that bond at the face changes the value by that alone.", "The cut breaks 11.4 Mn–O (2.13 to 2.29 Å) and 5.7 Fe–O (2.12 Å) bonds per nm², for the two new faces together.", "The slab is bare and stoichiometric. A learned potential (PET-OMat) chose its cut and starting positions, from which r²SCAN+U relaxed it, with its middle held. A reconstruction may have been missed.", "The remaining notes are on the crystal's structure and ground state.", "In our tests on oxides, the gap in r²SCAN with a U missed measured ones by 0.5 eV on average, and was about as often too wide as too narrow.", "r²SCAN+U can choose the wrong magnetic order, or give one to a crystal that really has none."], "caution": "Some of these results are doubtful; see the notes after them.", "structure": {"cell": {"a": 9.852, "b": 9.311, "c": 5.318, "beta": 109.41}, "sites": [["Mn", "4e", 0, 0.1013, 0.25], ["Fe", "4e", 0, 0.7487, 0.25], ["Si", "8f", 0.1992, 0.4157, 0.2313], ["O", "8f", 0.1213, 0.2646, 0.1258], ["O", "8f", 0.1261, 0.0875, 0.6613], ["O", "8f", 0.1464, 0.5265, 0.9754]], "relaxed_in": "r²SCAN+U (U = 1.7 eV on Mn and 2.5 eV on Fe)", "starting_structure": "a calculated one from the Alexandria database", "slab": {"atoms": 60, "thickness_A": 19.7, "surface_cell": {"a": 5.32, "b": 6.78, "gamma": 76.0}}}, "values": {"surface_energy_J_per_m2": 0.84, "ionisation_energy_eV": 6.19, "electron_affinity_eV": 3.15, "ionisation_energy_hse06_eV": 6.48, "electron_affinity_hse06_eV": 2.73, "gap_at_face_eV": 3.04, "tensile_surface_stress_averaged_over_directions_N_per_m": 1.8, "outer_atoms_move_out_from_slab_middle_A": {"O": 0.07}, "moment_within_spheres_of_topmost_atoms_μB": {"Mn": 4.02, "Fe": 3.38}, "their_moment_within_spheres_in_the_crystal_μB": {"Mn": 4.23, "Fe": 3.32}}, "ground_state": {"method": "r²SCAN+U", "program": "dft", "energy_above_hull_meV_per_atom": 3, "magnetic_order": "antiferromagnetic"}, "notes_on_the_results": {"notes": ["In HSE06 the crystal and the slab may have their open shells in different states, so its band edges are less sure.", "In the slab's middle, the orbitals that have a U started from the crystal's own filling. Near its faces they went on from a thinner slab's, which had started from that too. The free atoms were slightly shaken. Some or all of the outer Fe ions ended in another filling than the crystal's. The outer ions' other fillings weren't searched, and one may lie lower.", "The remaining notes are on the crystal's structure and ground state.", "The crystal's relaxation moved far from the starting structure."]}, "run_times": {"this_property": ["The learned potential PET-OMat, first guess at the structure, which DFT may not use (20 atoms): 9 s on 4 vCPUs (AMD EPYC).", "The learned potential PET-OMat, screening and relaxations of candidate slabs, 4 runs: from 2.0 min (at most 96 atoms, 1 face) to 14 min (at most 96 atoms, 12 faces) on 16 vCPUs (AMD EPYC), summing to 25 min.", "r²SCAN+U relaxation in a fixed cell, 9 runs (spin-polarised): from 22 s (20 atoms, 72 k-points, 5 steps) to 7.6 min (100 atoms, 8 k-points, cell with vacuum, 7 steps) on 16 vCPUs, summing to 22 min.", "r²SCAN+U single point, 2 runs (20 atoms, spin-polarised): 33 s (45 k-points) and 54 s (48 k-points) on 4 vCPUs (Intel Xeon).", "r²SCAN+U single point, 10 runs (spin-polarised): from 9 s (20 atoms, 72 k-points) to 84 s (100 atoms, 12 k-points, cell with vacuum) on 16 vCPUs, summing to 7.4 min.", "r²SCAN+U single point with band energies, 3 runs (spin-polarised, cell with vacuum): from 79 s (60 atoms, 12 k-points, bands at 29 k-points) to 2.8 min (100 atoms, 12 k-points, bands at 22 k-points) on 16 vCPUs (AMD EPYC), summing to 5.6 min.", "r²SCAN+U single point with band energies, 2 runs (20 atoms, bands at 1 k-point, spin-polarised): 26 s (24 k-points) and 32 s (36 k-points) on 4 vCPUs (Intel Xeon).", "HSE06 single point (20 atoms, 24 k-points, spin-polarised): 56 s on 16 vCPUs (Intel Xeon).", "HSE06 single point, 3 runs (spin-polarised, cell with vacuum): from 33 min (40 atoms, 6 k-points) to 85 min (60 atoms, 6 k-points) on 16 vCPUs, summing to 2.7 h.", "Together these used 59 vCPU-hours.", "These runs were for 3 cuts of its faces together."]}}